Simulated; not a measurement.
{"formula": "Ba2SiO4", "space_group": "Pnma", "property": "relaxed structure and ground state", "method": {"name": "PBE+D3", "program": "dft", "in_general": "The crystal is relaxed with density functional theory in a plane-wave PAW code, using PBE+D3, with spin. That is PBE, a GGA functional, with the D3(BJ) correction for dispersion forces. DFT starts from a learned potential's guess (PET-MAD or PET-OMat) where that lies near the starting structure, and from the starting structure too where the guess goes far. A few collinear magnetic orders are tried wherever a moment survives, and the relaxation keeps the starting symmetry unless such an order lowers it. All this is at 0 K, for perfectly ordered crystals, without zero-point energy, spin–orbit coupling or a Hubbard U."}, "values": {"volume_Å3_per_atom": 15.95, "density_g_per_cm3": 5.46, "formation_energy_eV_per_atom": -3.086, "band_gap_eV": 4.93, "least_direct_gap_eV": 4.93, "magnetic_order": "none"}, "structure": {"cell": {"a": 7.502, "b": 5.802, "c": 10.259}, "sites": [["Ba", "4c", 0.0081, 0.25, 0.1943], ["Ba", "4c", 0.3394, 0.25, 0.9164], ["Si", "4c", 0.2727, 0.25, 0.5794], ["O", "4c", 0.1932, 0.25, 0.4281], ["O", "4c", 0.4914, 0.25, 0.5835], ["O", "8d", 0.1927, 0.0173, 0.6502]], "relaxed_in": "PBE+D3", "starting_structure": "a calculated one from the Materials Project", "before_relaxation": {"space_group": "Pnma", "cell": {"a": 7.559, "b": 5.828, "c": 10.284}, "sites": [["Ba", "4c", 0.0081, 0.25, 0.1937], ["Ba", "4c", 0.3398, 0.25, 0.9149], ["Si", "4c", 0.2717, 0.25, 0.5801], ["O", "4c", 0.1927, 0.25, 0.4303], ["O", "4c", 0.4873, 0.25, 0.5839], ["O", "8d", 0.1935, 0.0198, 0.6509]]}}, "notes_on_the_results": {"notes": ["Relaxed Ba₂SiO₄: space group Pnma, 28 atoms in the primitive cell, 15.95 Å³ per atom, 5.46 g/cm³", "Neighbours: Ba1 has 9 O at 2.68 to 3.12 Å. Ba2 has 10 O at 2.61 to 3.24 Å and 1 Si at 3.25 Å [1 more O at 3.60 Å]. Si has 4 O (1 at 1.64, 2 at 1.65 and 1 at 1.66 Å) [SiO₄ tetrahedron, angles 106 to 113°]. O1 has 1 Si at 1.66 Å and 5 Ba at 2.68 to 3.10 Å. O2 has 1 Si at 1.64 Å and 4 Ba (1 at 2.61, 1 at 2.85 and 2 at 3.12 Å). O3 has 1 Si at 1.65 Å and 5 Ba at 2.69 to 3.24 Å. The shortest Ba–Ba distance is 3.78 Å.", "Formation energy: −3.086 eV per atom, from bcc Ba (space group Im-3m), Si (space group Fd-3m) and O₂ molecules.", "Magnetism: no moments survive from a start with parallel spins.", "Band gap (PBE+D3): 4.93 eV, direct, at Γ."]}, "run_times": {"this_calculation": ["PBE+D3 single point, 2 runs (28 atoms): 37 s (90 k-points) and 63 s (24 k-points, spin-polarised) on 4 vCPUs (Intel Xeon).", "PBE+D3 relaxation (28 atoms, 24 k-points, 7 steps): 2.6 min on 4 vCPUs (Intel Xeon).", "PBE+D3 single point with band energies (28 atoms, 24 k-points, bands at 57 k-points): 8 s on 16 vCPUs (AMD EPYC).", "PBE+D3 single point with band energies (28 atoms, 24 k-points, bands at 14 k-points): 22 s on 4 vCPUs (Intel Xeon).", "s-dftd3, D3 dispersion energies at several volumes (28 atoms): 1 s on 4 vCPUs (AMD EPYC).", "Together these used 21 vCPU-minutes."]}}